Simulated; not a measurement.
{"formula": "Ga2Al2Sn", "space_group": "P4/mbm", "property": "plasma frequency and Fermi velocity", "method": {"name": "r²SCAN", "program": "The DFT code and BoltzTraP2 26.3.1", "known_error": "In our tests on 28 metals, its plasma frequencies missed the measured ones by 13% in the median and were mostly too high, most of all in the magnets Fe and FeSn, at 1.7 and 2.6 times the measured."}, "notes": ["BoltzTraP2 interpolated the bands from 4758 irreducible k-points. The sums over the Fermi surface are at 300 K, without spin–orbit coupling. The plasma frequency is Drude's, unscreened. All electrons are taken to have one mean free path λ, which isn't calculated. Correlations that make electrons heavier are left out.", "The remaining notes are on the crystal's structure and ground state.", "r²SCAN puts grey tin, the reference for Sn, about 0.1 eV per atom too far below white tin, the metal (against the real difference in Mehl et al., arXiv:2010.07168). So a metal's formation energy can be about 0.1 eV too high for each Sn atom, as our fit to measured intermetallics also finds, with a wide scatter. That changes its energy above the hull only where elemental Sn is a competing phase."], "structure": {"cell": {"a": 8.053, "c": 2.947}, "sites": [["Ga", "4g", 0.1635, 0.6635, 0], ["Al", "4h", 0.3694, 0.8694, 0.5], ["Sn", "2a", 0, 0, 0]], "relaxed_in": "r²SCAN", "starting_structure": "a calculated one from the Alexandria database"}, "values": {"plasma_frequency_eV": 9.02, "rms_fermi_velocity_1e5_m_per_s": 12.5, "resistivity_times_mean_free_path_1e-16_ohm_m2": 8.07, "lowest_plasma_frequency_eV": 8.19, "highest_plasma_frequency_eV": 10.48, "resistivity_times_mean_free_path_along_best_axis_1e-16_ohm_m2": 6.38, "resistivity_times_mean_free_path_along_worst_axis_1e-16_ohm_m2": 9.3}, "ground_state": {"method": "r²SCAN", "program": "dft", "energy_above_hull_meV_per_atom": 164, "magnetic_order": "none"}, "notes_on_the_results": {"notes": ["The plasma frequency is 8.19 eV in the ab plane and 10.48 along c, with a root mean square of 9.02. On their own k-mesh, these sums have 0.38 states per eV and atom at the Fermi level.", "The resistivity times λ is 9.30 × 10⁻¹⁶ Ω m² in the ab plane and 6.38 along c, with a harmonic mean of 8.07."]}, "run_times": {"this_property": ["r²SCAN single point with band energies (10 atoms, 224 k-points, bands at 54 k-points): 27 s on 4 vCPUs (AMD EPYC).", "r²SCAN single point with band energies, 12 runs (10 atoms, 224 k-points): from 5 s (bands at 120 k-points) to 40 s (bands at 1,782 k-points) on 16 vCPUs, summing to 3.3 min.", "BoltzTraP2, band interpolation and Boltzmann transport, 5 runs (10 atoms): from 17 s (11 bands, 120 irreducible k-points) to 46 s (11 bands, 1,782 irreducible k-points) on 4 vCPUs (AMD EPYC), summing to 2.4 min.", "BoltzTraP2, band interpolation and Boltzmann transport (10 atoms, 11 bands, 4,758 irreducible k-points): 2.2 min on 32 vCPUs (Intel Xeon).", "Together these used 2.2 vCPU-hours."]}}